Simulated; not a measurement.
{"material": "amorphous Ge₄₆As₁₈Se₃₆", "family": "selector and phase-change alloys", "design": {"base": "Ge", "second": "Se", "second_percent": 36, "third": "As", "third_percent": 18, "fourth": null, "fourth_percent": 0}, "nominal_atomic_percent": {"As": 18.0, "Ge": 46.0, "Se": 36.0}, "method": "One cell of this glass, which learned potentials quenched from the melt and DFT then relaxed. One cell's values scatter about the glass's. The melts were cooled under a load, which was chosen to bring six trial glasses near their measured densities. So fast a quench leaves more disorder than a real glass has, and the composition may really crystallise or unmix. The cells were relaxed in r²SCAN+rVV10 at one k-point, without spin, first by VASP and then more tightly by our DFT code, which moved this cell's atoms by up to 0.17 Å. The density, the neighbours, the spectrum and HSE06's levels are our DFT code's, of the cells as it left them. The moduli, the formation energy and any dielectric constant are VASP's, of the cells as VASP had left them. A cell counts as relaxed if no force is over 0.15 eV/Å. A learned potential proposes how the ions follow a strain or a field, and directions in which it slides are pinned. That can leave one cell's modulus a fifth too high. The moduli are Voigt's averages, an upper bound. Neighbours are counted within 0.4 Å of the sum of their covalent radii but not across four-membered rings, and their means are over the atoms. The mean bond length averages each kind of bond's median. The formation energy is from the elements' crystals and molecules, whose runs had their own cutoff and k-meshes, with no correction. The electrons' responses are plain r²SCAN's. The spectrum is our DFT code's, of independent electrons on a 2×2×2 mesh, with the empty bands raised by HSE06's shift. Tauc's line is fitted where α is 100,000 to 400,000 per cm. The index is at 1550 nm, from that spectrum alone. The index leaves out the defects' absorption, below the Tauc gap or under 0.25 eV in r²SCAN. From that cut up to the foot of the range of Tauc's fit, or to 0.2 eV above the cut if that is higher, ε₂ is capped by a curve of Tauc's form, (1 − cut/E)², which is scaled to meet the spectrum there, so that ε₂ falls to zero with no step. That shape is a choice. The cut, and the share of ε₂ that the cap keeps, are the whole glass's. A nearly gapless cell's index can be a fifth from the others'. In plain r²SCAN this cell's gap is 0.38 eV at Γ, but 0.15 eV on the spectrum's mesh, so a gap at Γ overstates its band gap.", "check_against_measurements": {"summary": "Against measurements on chalcogenide films and glasses, this method's mean error, and its root-mean-square error in a change, were: density 3% low and 4% (32 cases, and 1 with no value); Young's modulus 14% low and 20% (32 cases); index 7% high and 11% (18 cases); dielectric constant κ 4% high and 24% (8 cases, and 2 with no value); Tauc gap 22% low and 29% (27 cases). Over amorphous materials of all sorts, they were 1% high and 2% for 50 bond lengths, and 1% high and 13% for 53 coordination numbers. Between like materials the Tauc gap did no better than predicting no change. There were too few cases to judge dielectric constant κ. No formation energy or thermal conductivity was compared. The check didn't have the cap on the spectrum, or our DFT code's relaxation, spectra and levels, so the errors with those are untested.", "properties": {"density": {"bar": "met", "least_change_taken_as_resolved": "10%"}, "Young's modulus": {"bar": "missed, with an error in a change of 20%, against a bar of 13% and 44% for predicting no change", "least_change_taken_as_resolved": "22%"}, "refractive index": {"bar": "missed, with an error in a change of 11%, against a bar of 3.5% and 22% for predicting no change", "least_change_taken_as_resolved": "13%"}, "mean bond length": {"bar": "missed, with an error in a change of 2.7% among films, against a bar of 2% and 22% for predicting no change", "least_change_taken_as_resolved": "4%"}, "mean coordination number": {"bar": "missed, with an error in a change of 13% (15% among films), against a bar of 10% and 69% for predicting no change", "least_change_taken_as_resolved": "17%"}}, "failed": {"Tauc gap, between like materials": "an error in a change of 29%, against a bar of 9% and 24% for predicting no change"}}, "atoms_in_the_cell": {"As": 18, "Ge": 46, "Se": 36}, "density_g_per_cm3": 4.855, "youngs_modulus_gpa": null, "mean_coordination": 3.1, "mean_bond_length_angstrom": 2.46, "formation_energy_ev_per_atom": -0.039, "refractive_index": null, "tauc_gap_ev": 0.507, "bulk_modulus_gpa": null, "shear_modulus_gpa": null, "hse06_gap_between_levels_at_gamma_ev": 0.584, "failures": ["It gave no response to a field. As VASP had left it, its gap in r²SCAN is under 0.25 eV on the spectrum's finer mesh, which is too narrow for a finite field, and its response is left out."], "structure_from_the_learned_potential": {"cubic_cell_side_angstrom": 13.759, "positions_angstrom": {"As": [[13.059, 8.267, 0.653], [8.355, 6.832, 13.339], [9.877, 9.78, 8.854], [1.711, 2.684, 4.72], [3.239, 9.219, 4.603], [9.634, 6.028, 3.243], [6.827, 11.945, 12.806], [7.788, 13.169, 9.13], [7.178, 8.318, 1.16], [1.487, 5.847, 11.994], [13.175, 11.71, 4.311], [1.284, 10.871, 10.797], [12.614, 10.781, 11.387], [8.53, 8.689, 10.659], [12.125, 12.565, 9.729], [12.817, 4.738, 1.854], [2.524, 10.523, 2.589], [1.671, 12.488, 3.806]], "Ge": [[7.709, 1.237, 3.517], [12.886, 2.466, 0.898], [6.869, 6.492, 5.641], [1.092, 2.366, 9.996], [4.791, 11.383, 1.83], [8.541, 3.539, 2.909], [3.767, 12.468, 10.154], [9.731, 11.979, 10.129], [9.048, 9.767, 1.836], [13.385, 0.618, 10.946], [6.439, 9.598, 9.687], [8.786, 10.747, 12.062], [9.301, 12.194, 5.547], [10.397, 5.671, 0.829], [2.585, 3.483, 11.862], [10.394, 8.34, 3.275], [1.043, 10.015, 0.601], [5.206, 2.759, 8.823], [1.101, 1.098, 2.866], [11.228, 5.81, 5.466], [4.081, 0.526, 8.48], [5.357, 0.597, 4.165], [11.52, 11.756, 7.169], [0.075, 6.086, 5.47], [3.206, 11.547, 5.708], [5.266, 3.911, 6.54], [6.13, 11.915, 10.464], [13.409, 6.144, 10.375], [5.026, 13.161, 6.369], [0.964, 4.769, 3.485], [11.925, 8.951, 9.959], [13.67, 10.386, 6.364], [7.241, 6.702, 3.139], [5.151, 6.212, 10.723], [6.648, 5.118, 13.617], [8.311, 11.619, 3.273], [5.379, 9.952, 13.521], [0.631, 6.132, 0.532], [11.818, 1.75, 12.47], [7.253, 12.042, 6.956], [13.579, 4.169, 8.89], [8.48, 7.927, 7.111], [9.513, 2.416, 10.483], [11.521, 3.647, 7.668], [7.156, 3.317, 10.386], [1.188, 12.906, 12.174]], "Se": [[7.509, 4.142, 5.82], [0.042, 7.999, 8.862], [8.311, 13.461, 1.812], [4.171, 2.825, 4.441], [11.805, 3.409, 5.329], [8.891, 0.839, 5.519], [6.498, 9.684, 7.255], [3.7, 4.49, 9.733], [3.418, 13.701, 12.232], [1.357, 8.348, 5.826], [11.388, 7.054, 11.308], [2.391, 9.534, 12.473], [11.243, 3.831, 11.406], [1.968, 1.469, 7.923], [4.432, 8.268, 9.838], [6.273, 4.621, 2.21], [9.591, 3.356, 0.765], [0.246, 12.242, 0.539], [12.853, 13.44, 5.956], [12.787, 8.317, 3.039], [9.651, 0.694, 12.161], [4.613, 6.233, 13.033], [1.486, 1.937, 0.646], [6.064, 10.853, 3.827], [6.405, 2.944, 12.62], [10.333, 5.735, 7.757], [1.76, 11.404, 7.539], [4.335, 0.015, 2.052], [10.397, 10.431, 0.023], [12.448, 1.07, 2.779], [7.359, 5.669, 10.014], [1.336, 5.001, 7.217], [10.339, 1.682, 8.378], [2.474, 6.036, 2.095], [4.57, 6.176, 6.319], [10.137, 9.034, 5.541]]}}, "structure_relaxed_by_dft": {"cubic_cell_side_angstrom": 13.709, "positions_angstrom": {"As": [[12.954, 8.188, 0.623], [8.382, 6.805, 13.218], [9.817, 9.782, 8.857], [1.721, 2.544, 4.694], [3.313, 9.199, 4.713], [9.584, 6.061, 3.216], [6.789, 12.076, 12.699], [7.793, 13.169, 9.043], [7.154, 8.302, 1.017], [1.48, 5.879, 11.98], [13.14, 11.573, 4.331], [1.241, 10.77, 10.784], [12.561, 10.735, 11.456], [8.436, 8.715, 10.668], [12.162, 12.507, 9.731], [12.722, 4.667, 1.908], [2.555, 10.38, 2.605], [1.688, 12.341, 3.788]], "Ge": [[7.613, 1.241, 3.453], [12.832, 2.429, 0.933], [6.844, 6.451, 5.546], [1.105, 2.366, 10.066], [4.738, 11.374, 1.791], [8.5, 3.518, 2.901], [3.732, 12.423, 10.101], [9.731, 11.997, 10.089], [9.012, 9.728, 1.793], [13.362, 0.613, 11.021], [6.364, 9.593, 9.638], [8.73, 10.824, 12.025], [9.345, 12.135, 5.438], [10.313, 5.68, 0.82], [2.621, 3.523, 11.863], [10.373, 8.331, 3.255], [1.049, 9.903, 0.609], [5.164, 2.765, 8.761], [1.178, 0.996, 2.804], [11.004, 6.081, 5.644], [4.041, 0.541, 8.472], [5.314, 0.584, 4.133], [11.561, 11.619, 7.194], [13.545, 5.64, 5.537], [3.175, 11.517, 5.765], [5.188, 3.895, 6.473], [6.106, 11.94, 10.366], [13.344, 6.145, 10.38], [5.008, 13.133, 6.36], [0.947, 4.638, 3.51], [11.864, 8.947, 9.962], [13.694, 10.203, 6.347], [7.218, 6.753, 3.055], [5.109, 6.233, 10.654], [6.693, 5.071, 13.514], [8.244, 11.566, 3.217], [5.41, 10.051, 13.393], [0.569, 6.049, 0.532], [11.76, 1.775, 12.469], [7.28, 12.022, 6.881], [13.528, 4.144, 8.956], [8.398, 7.848, 7.111], [9.505, 2.405, 10.379], [11.507, 3.658, 7.707], [7.156, 3.35, 10.226], [1.255, 12.831, 12.161]], "Se": [[7.433, 4.057, 5.748], [13.704, 7.984, 8.812], [8.246, 13.414, 1.743], [4.153, 2.831, 4.378], [11.996, 3.508, 5.386], [8.942, 0.838, 5.38], [6.493, 9.669, 7.191], [3.656, 4.481, 9.691], [3.487, 13.663, 12.202], [1.352, 8.275, 5.617], [11.358, 7.086, 11.348], [2.493, 9.524, 12.455], [11.169, 3.835, 11.37], [1.928, 1.506, 7.957], [4.34, 8.267, 9.747], [6.263, 4.639, 2.168], [9.486, 3.367, 0.697], [0.275, 12.159, 0.557], [12.837, 13.335, 5.974], [12.766, 8.257, 3.021], [9.606, 0.715, 12.104], [4.675, 6.276, 12.989], [1.484, 1.926, 0.593], [5.976, 10.865, 3.793], [6.339, 2.944, 12.448], [10.202, 5.641, 7.988], [1.735, 11.314, 7.569], [4.264, 0.048, 2.008], [10.369, 10.478, 0.013], [12.459, 0.989, 2.789], [7.302, 5.728, 9.889], [1.335, 5.053, 7.317], [10.385, 1.632, 8.299], [2.402, 5.972, 2.127], [4.51, 6.155, 6.158], [10.189, 8.859, 5.598]]}}, "structure_as_vasp_had_left_it": {"cubic_cell_side_angstrom": 13.718, "positions_angstrom": {"As": [[12.932, 8.168, 0.626], [8.393, 6.827, 13.231], [9.819, 9.778, 8.862], [1.701, 2.557, 4.723], [3.33, 9.195, 4.686], [9.572, 6.085, 3.248], [6.804, 12.08, 12.721], [7.797, 13.18, 9.055], [7.158, 8.325, 1.019], [1.479, 5.866, 11.989], [13.144, 11.575, 4.338], [1.245, 10.77, 10.788], [12.57, 10.727, 11.456], [8.447, 8.71, 10.684], [12.166, 12.512, 9.738], [12.731, 4.663, 1.93], [2.55, 10.385, 2.596], [1.683, 12.343, 3.793]], "Ge": [[7.605, 1.267, 3.457], [12.831, 2.421, 0.952], [6.831, 6.475, 5.552], [1.105, 2.356, 10.071], [4.744, 11.379, 1.793], [8.51, 3.54, 2.893], [3.735, 12.419, 10.117], [9.736, 12.0, 10.096], [9.023, 9.75, 1.796], [13.371, 0.604, 11.036], [6.369, 9.594, 9.654], [8.743, 10.827, 12.036], [9.349, 12.172, 5.447], [10.326, 5.726, 0.85], [2.626, 3.504, 11.879], [10.365, 8.358, 3.278], [1.027, 9.888, 0.607], [5.173, 2.762, 8.762], [1.154, 0.999, 2.838], [11.051, 6.05, 5.639], [4.053, 0.53, 8.486], [5.309, 0.584, 4.133], [11.556, 11.643, 7.197], [13.643, 5.784, 5.553], [3.187, 11.506, 5.761], [5.183, 3.9, 6.474], [6.114, 11.944, 10.385], [13.363, 6.132, 10.37], [5.012, 13.135, 6.363], [0.95, 4.668, 3.531], [11.876, 8.939, 9.955], [13.692, 10.195, 6.358], [7.196, 6.767, 3.054], [5.116, 6.233, 10.657], [6.707, 5.077, 13.515], [8.258, 11.595, 3.221], [5.407, 10.052, 13.399], [0.559, 6.038, 0.533], [11.77, 1.77, 12.486], [7.284, 12.03, 6.889], [13.547, 4.133, 8.936], [8.431, 7.871, 7.094], [9.525, 2.401, 10.37], [11.519, 3.649, 7.687], [7.175, 3.354, 10.215], [1.255, 12.826, 12.178]], "Se": [[7.423, 4.075, 5.725], [0.013, 7.981, 8.811], [8.267, 13.449, 1.751], [4.134, 2.831, 4.386], [11.965, 3.57, 5.347], [8.888, 0.868, 5.419], [6.501, 9.672, 7.206], [3.663, 4.473, 9.707], [3.491, 13.656, 12.227], [1.362, 8.27, 5.613], [11.368, 7.067, 11.334], [2.478, 9.51, 12.463], [11.2, 3.826, 11.363], [1.924, 1.465, 7.971], [4.341, 8.268, 9.75], [6.26, 4.643, 2.158], [9.5, 3.412, 0.679], [0.264, 12.152, 0.562], [12.872, 13.34, 5.988], [12.763, 8.27, 3.028], [9.608, 0.722, 12.11], [4.682, 6.278, 12.993], [1.475, 1.902, 0.62], [5.985, 10.885, 3.801], [6.356, 2.949, 12.439], [10.184, 5.607, 7.974], [1.752, 11.284, 7.572], [4.261, 0.044, 2.004], [10.387, 10.495, 0.015], [12.447, 0.977, 2.81], [7.312, 5.735, 9.884], [1.382, 4.995, 7.294], [10.423, 1.605, 8.304], [2.412, 5.962, 2.102], [4.5, 6.163, 6.178], [10.151, 8.978, 5.583]]}}, "electronic_dielectric_constant": null, "notes_on_the_results": {"why_null": "Values of refractive_index that aren't known to be sound are left out. Values of youngs_modulus_gpa, bulk_modulus_gpa and shear_modulus_gpa that aren't known to be sound are left out."}, "run_times": ["melt and quench on a learned NEP in LAMMPS, and an anneal on PET-MAD-S 1.6, 6 runs (100 atoms): 940 to 1,323 s each on 4 vCPUs (AMD EPYC, Intel Xeon).", "r²SCAN+rVV10 relaxation in our DFT code, 6 runs (100 atoms): 59 to 271 s each on 8 vCPUs (AMD EPYC).", "r²SCAN optical spectrum and HSE06 levels in our DFT code, 6 runs (100 atoms): 115 to 226 s each on 16 vCPUs (AMD EPYC, Intel Xeon)."]}